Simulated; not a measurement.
{"formula": "RbPbLaCl6", "space_group": "P-31c", "property": "band gap", "method": {"name": "HSE06, without phonons or spin–orbit coupling, but for the values that name the coupling", "program": "dft", "known_error": "In our tests on ten halides of Tl or Pb, HSE06 without spin–orbit coupling missed the measured gap by 0.3 eV on average, either way."}, "notes": ["The change that spin–orbit coupling makes to the gap is from HSE06 made self-consistent with it.", "In our tests on five halides of Tl or Pb, HSE06's gap with the coupling was 0.4 to 1.0 eV narrower than the measured one."], "structure": {"cell": {"a": 7.501, "c": 13.012}, "sites": [["Rb", "2b", 0, 0, 0], ["Pb", "2c", "1/3", "2/3", 0.25], ["La", "2d", "2/3", "1/3", 0.25], ["Cl", "12i", 0.0092, 0.3741, 0.6303]], "relaxed_in": "r²SCAN+rVV10", "starting_structure": "a calculated one from the Alexandria database"}, "values": {"band_gap_eV": 5.72, "gap_type": "indirect", "valence_top_at": "M", "conduction_bottom_at": "Γ", "least_direct_gap_eV": 5.79, "least_direct_gap_at": "K", "band_gap_with_spin_orbit_eV": 4.82, "least_direct_gap_with_spin_orbit_eV": 4.86}, "ground_state": {"method": "r²SCAN+rVV10", "program": "dft", "energy_above_hull_meV_per_atom": 94, "band_gap_eV": 4.63, "band_gap_with_spin_orbit_eV": 4.19, "magnetic_order": "none"}, "run_times": {"this_property": ["HSE06 single point with band energies, 2 runs (18 atoms, 12 k-points, bands at 3 k-points): 46 to 55 s each on 16 vCPUs (Intel Xeon).", "HSE06+SOC single point with band energies (18 atoms, 12 k-points, bands at 3 k-points): 3.5 min on 32 vCPUs (Intel Xeon).", "Together these used 2.3 vCPU-hours."]}}